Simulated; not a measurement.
{"formula": "Hf4InGeN2", "space_group": "P-6m2", "property": "relaxed structure and formation energy", "method": {"name": "r²SCAN", "program": "dft", "known_error": "On compounds other than oxides and halides in our tests, it missed measured formation enthalpies by 0.06 eV per atom and volumes by 1.6% on average. Its competing phases and elements may have used any of our builds. Put on one zero, their energies agreed within 0.13 meV per atom in nine of ten, but about one magnetic run in fifty ended in another state."}, "notes": ["A learned potential took the relaxation's first steps, and DFT finished it. No distortion of lower symmetry was looked for, except any that an order of spins or orbitals brings, so the crystal may be unstable against one.", "The values with spin–orbit coupling rest on a further run, with no atom moved. All the others leave it out.", "The hull is built from a list of measured and predicted phases of these elements, in the same method. Most of those were relaxed by a learned potential and then loosely by DFT, which in a few left the potential's cell as it was.", "In our tests the cohesive energies of 22 transition metals missed by 0.4 eV per atom on average, and a compound carries its elements' errors in proportion.", "The states at the Fermi level are averaged over about 0.1 eV.", "A label such as Hf1 counts that element's sites, in the structure's order.", "Our list of phases has no other structure of this formula, so none was compared."], "structure": {"cell": {"a": 3.233, "c": 14.098}, "sites": [["Hf", "2g", 0, 0, 0.3508], ["Hf", "2h", "1/3", "2/3", 0.1737], ["In", "1a", 0, 0, 0], ["Ge", "1d", "1/3", "2/3", 0.5], ["N", "2i", "2/3", "1/3", 0.2616]], "relaxed_in": "r²SCAN", "before_relaxation": {"source": "a calculated one from the Open Quantum Materials Database", "space_group": "P-6m2", "cell": {"a": 3.235, "c": 14.157}, "sites": [["Hf", "2g", 0, 0, 0.35], ["Hf", "2h", "1/3", "2/3", 0.1734], ["In", "1a", 0, 0, 0], ["Ge", "1d", "1/3", "2/3", 0.5], ["N", "2i", "2/3", "1/3", 0.2608]]}}, "values": {"formation_energy_eV_per_atom": -1.159, "energy_above_hull_meV_per_atom": 90, "cohesive_energy_eV_per_atom": 6.32, "band_gap_eV": 0.0, "states_at_fermi_level_per_eV_per_atom": 0.36, "unenhanced_sommerfeld_coefficient_mJ_per_K2_per_mol_of_atoms": 0.85, "density_g_per_cm3": 12.09, "volume_Å3_per_atom": 15.95, "magnetic_order": "none", "formation_energy_with_spin_orbit_eV_per_atom": -1.16, "band_gap_with_spin_orbit_eV": 0.0, "states_at_fermi_level_with_spin_orbit_per_eV_per_atom": 0.36, "dimensions_of_bonding": 3, "is_polar": false, "nearest_neighbours_Å": {"Hf–N": 2.24, "Hf–Ge": 2.81, "Hf–In": 3.08}, "neighbours": {"Hf1": "3 N at 2.25 Å, 3 Ge at 2.81 Å and 9 Hf (3 at 3.12 and 6 at 3.23 Å)", "Hf2": "3 N at 2.24 Å, 3 In at 3.08 Å and 9 Hf (3 at 3.12 and 6 at 3.23 Å)", "In": "6 Hf at 3.08 Å and 6 In at 3.23 Å [anticuboctahedron]", "Ge": "6 Hf at 2.81 Å", "N": "6 Hf (3 at 2.24 and 3 at 2.25 Å) [NHf₆ octahedron]"}, "shortest_distances_of_other_pairs_Å": {"Ge–Ge": 3.23}, "lowest_mixture_of_other_formulas": [{"formula": "HfN", "space_group": "P6_3/mmc", "share_of_atoms": 0.45, "formation_energy_eV_per_atom": -1.918, "structure_is_from": "OQMD"}, {"formula": "Hf3Ge2", "space_group": "P4/mbm", "share_of_atoms": 0.25, "formation_energy_eV_per_atom": -0.759, "structure_is_from": "the Materials Project"}, {"formula": "Hf2In5", "space_group": "P4/mbm", "share_of_atoms": 0.175, "formation_energy_eV_per_atom": -0.251, "structure_is_from": "the Materials Project"}, {"formula": "Hf3GeN", "space_group": "Cmcm", "share_of_atoms": 0.125, "formation_energy_eV_per_atom": -1.216, "structure_is_from": "Alexandria"}], "energy_above_that_mixture_meV_per_atom": 90}, "notes_on_the_results": {"notes": ["Through its 3 N, each Hf shares edges with 3 Hf, and corners with 9 Hf (Hf–N–Hf 92 to 180°). That count leaves out In and Ge.", "The formation energy is relative to hcp Hf, tetragonal In, diamond Ge and N₂ molecules.", "The HfN in the mixture lies 39 meV per atom below a measured form, which is in space group Fm-3m (COD 1539063).", "No lower state came from starting with parallel spins."]}, "run_times": {"relaxation_and_ground_state": ["The learned potential PET-MAD, first guess at the structure, which DFT may not use (8 atoms): 11 s on 4 vCPUs (AMD EPYC).", "r²SCAN single point, 5 runs (8 atoms): from 8 s (98 k-points, spin-polarised) to 35 s (363 k-points, spin-polarised, light settings) on 4 vCPUs, summing to 1.8 min.", "r²SCAN relaxation (8 atoms, 363 k-points, 5 steps): 13 s on 4 vCPUs (AMD EPYC).", "r²SCAN relaxation (8 atoms, 900 k-points, 7 steps): 14 s on 16 vCPUs (AMD EPYC).", "r²SCAN single point with band energies (8 atoms, 432 k-points, bands at 150 k-points): 50 s on 4 vCPUs (AMD EPYC).", "r²SCAN single point with density of states (8 atoms, 162 k-points, 1,296-point k-mesh for the density of states): 35 s on 4 vCPUs (AMD EPYC).", "r²SCAN+SOC single point with density of states (8 atoms, 162 k-points, 1,296-point k-mesh for the density of states): 17 s on 16 vCPUs (AMD EPYC).", "Together these used 23 vCPU-minutes."]}}